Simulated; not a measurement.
{"formula": "La2MnFeO6", "space_group": "P-1", "property": "effective masses", "method": {"name": "r²SCAN+U without spin–orbit coupling or phonons, as the bare bands' conductivity masses, averaged over each edge's carriers at 300 K", "program": "The DFT code and BoltzTraP2 26.3.1"}, "notes": ["A carrier's mass is the harmonic mean over directions.", "The distance to the next band is the least at one k-point, among the states within 0.1 eV of the edge.", "A density-of-states mass is that of one band with both spins which would hold as many carriers.", "The moments are held in their order, which a real crystal may have lost at 300 K. Another order, even of nearly the same energy, can halve or double a heavy mass.", "These masses can depend strongly on the U, and with the same U two codes differed by a quarter in one of our tests. Real carriers in such a crystal may hop as small polarons, which are left out.", "Coordinates of k are in the reciprocal axes of the conventional cell.", "The remaining notes are on the crystal's structure and ground state.", "The crystal's structure is within 0.1 Å of space group R-3.", "In our tests on oxides, the gap in r²SCAN with a U missed measured ones by 0.5 eV on average, and was about as often too wide as too narrow.", "r²SCAN+U can choose the wrong magnetic order, or give one to a crystal that really has none."], "caution": "Some of these results are doubtful; see the notes after them.", "structure": {"cell": {"a": 5.436, "b": 5.448, "c": 5.497, "alpha": 61.3, "beta": 61.51, "gamma": 62.11}, "sites": [["La", "2i", 0.2506, 0.2495, 0.2498], ["Mn", "1a", 0, 0, 0], ["Fe", "1h", 0.5, 0.5, 0.5], ["O", "2i", 0.1697, 0.77, 0.3081], ["O", "2i", 0.2391, 0.695, 0.8281], ["O", "2i", 0.3077, 0.1795, 0.7654]], "relaxed_in": "r²SCAN+U (U = 1.7 eV on Mn and 2.5 eV on Fe)", "starting_structure": "a calculated one from the Open Quantum Materials Database"}, "values": {"electron_mass_mₑ": 1.4, "electron_masses_by_direction_mₑ": {"at 11° from [011]": 1.1, "at 9° from [1−10]": 1.3, "at 17° from [11−1]": 2.2}, "electron_density_of_states_mass_mₑ": 1.5, "effective_density_of_conduction_states_at_300_K_per_cm3": 4.5e+19, "conduction_bottom_at": "zone-boundary point k = (0.5, 0.5, 0)", "distance_to_the_next_conduction_band_of_its_spin_eV": 1.15, "distance_to_the_conduction_bottom_of_the_other_spin_eV": 1.05, "hole_mass_mₑ": 5.5, "hole_masses_by_direction_mₑ": {"at 22° from [1−1−1]": 3.4, "at 21° from [1−11]": 4.9, "at 3° from [11−1]": 23}, "hole_density_of_states_mass_mₑ": 4.6, "effective_density_of_valence_states_at_300_K_per_cm3": 2.5e+20, "valence_top_at": "zone-boundary point k = (0, 0.5, 0.5)", "distance_to_the_next_valence_band_of_its_spin_eV": 2.0, "distance_to_the_valence_top_of_the_other_spin_eV": 0.64}, "ground_state": {"method": "r²SCAN+U", "program": "dft", "energy_above_hull_meV_per_atom": 44, "magnetic_order": "ferromagnetic", "kind_of_order_is_decided_in_this_method": false}, "notes_on_the_results": {"notes": ["The gap of these bands, 0.60 eV, is well under HSE06's, 1.10, but HSE06 can overstate the gaps of such compounds, so either may be the nearer.", "The remaining notes are on the crystal's structure and ground state.", "Started from a learned potential's guess instead, DFT relaxes the crystal into another form, with space group C2/m and 12.24 Å³ per atom, which is 23 meV per atom lower, and which the energy above the hull doesn't count."], "on_the_method": {"known_error": "We have no test on magnets or on bands as narrow as its holes', whose masses depend strongly on the functional and the U, and whose real carriers often hop as small polarons."}}, "run_times": {"this_property": ["r²SCAN+U single point with band energies, 6 runs (10 atoms, 384 k-points, spin-polarised): from 22 s (bands at 1 k-point) to 39 s (bands at 260 k-points) on 16 vCPUs (AMD EPYC), summing to 2.9 min.", "BoltzTraP2, band interpolation and Boltzmann transport (10 atoms, 3 bands, 795 irreducible k-points): 17 s on 4 vCPUs (Intel Xeon).", "Together these used 47 vCPU-minutes."]}}